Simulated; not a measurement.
{"formula": "Cu2CdGeSe3S", "space_group": "Cm", "property": "point defect", "of": {"defect": "Cu vacancy"}, "method": {"name": "r²SCAN supercell at one k-point, searched from several starting structures in PBEsol, corrected for its size, and set against HSE06's band edges", "program": "VASP 6.6.1, with our DFT code for the band edges and the permittivity, and pydefect 0.10.1 for the correction"}, "notes": ["The remaining notes are on the crystal's structure and ground state.", "r²SCAN puts Cu's and Ag's filled d levels too high, so such a compound's gap is typically 0.6 to 1.1 eV too narrow, and can close."], "caution": "Some of these results are doubtful; see the notes after them.", "structure": {"cell": {"a": 8.054, "b": 8.074, "c": 6.76, "beta": 126.05}, "sites": [["Cu", "4b", 0, 0.2356, 0], ["Cd", "2a", 0.4869, 0, 0.4781], ["Ge", "2a", 0.9993, 0, 0.4831], ["Se", "2a", 0.6307, 0, 0.2102], ["Se", "4b", 0.1311, 0.2315, 0.757], ["S", "2a", 0.0929, 0, 0.2239]], "relaxed_in": "r²SCAN", "starting_structure": "a calculated one from the Open Quantum Materials Database"}, "values": {"host_band_gap_eV": 1.02, "stable_charges": [0, -1], "transition_levels": [{"charges": "0/-1", "above_valence_band_eV": 0.04, "below_conduction_band_eV": 0.98, "kind": "shallow acceptor"}], "formation_energy_with_fermi_level_at_valence_band_top_eV": {"0": 0.78, "-1": 0.82}, "formation_energy_with_fermi_level_in_mid_gap_eV": 0.31, "growth_for_these_energies": {"favours_the_defect": "most", "chemical_potentials_from_elements_at_0_K_eV": {"Cu": -0.2}, "in_equilibrium_with": ["the phases into which the crystal would decompose, in its place", "elemental Ge", "solid GeSe₂ from the Materials Project", "solid Cu₅Ge₂Se₇ (structure by analogy)"]}}, "ground_state": {"method": "r²SCAN", "program": "our DFT code", "energy_above_hull_meV_per_atom": 9, "magnetic_order": "none"}, "notes_on_the_results": {"notes": ["Charges from +1 to −1 were calculated, in a supercell of 48 atoms whose images lie 10.5 Å apart. There, at one mean-value k-point, away from Γ, VASP relaxed six defect structures with PBEsol, and then, with r²SCAN, the best at each charge that the defect held. A relaxation stops, often at its first step in the second functional, once it is predicted to gain under 4 meV more in the first or 8 meV in the second, and that gain is counted. One that runs out of steps may have up to 50 meV left. The size correction (after Kumagai and Oba) uses a static permittivity of 11.6 to 12.0 by axis, from our DFT code's perturbation theory with r²SCAN. That functional gives this crystal a direct gap of only 0.30 eV, so the permittivity is a rough one, from a coarse k-mesh that avoids the points of high symmetry.", "Aligned by the mean electrostatic potential, HSE06's valence-band top lies 0.56 eV below r²SCAN's, and its conduction-band bottom 0.15 eV above r²SCAN's, whose gap is 0.31 eV with the supercell's settings. Unless it is said below, a deep level stays put while those edges move, so its depth changes by that edge's shift.", "The level (0/−1) is shallow: no deeper state of its hole was found by a search that began in PBEsol, and a hydrogen-like model with a calculated band mass of 0.44 free-electron masses binds it by roughly 0.043 eV.", "At a charge of −1, its nearest S (at first 2.27 Å away) moves about 0.05 Å inwards, and its 3 nearest Se (at first 2.42 Å away) move about 0.1 Å inwards.", "These energies put the crystal 9 meV per atom above its competing phases of other formulas, which is within the functional's error, so it is taken as level with them, which narrows the chemical potentials' range or fixes them.", "With the Fermi level less than 0.20 eV below the conduction-band bottom its energy is below zero, so it would form until it had pushed the Fermi level back."], "on_the_method": {"known_error": "This sort of defect wasn't checked systematically, but donors' levels deeper than 0.1 eV were 0.4 eV from measured ones on average, and anion vacancies' 0.6 eV; formation energies were 0.5 eV off for Schottky and Frenkel pairs, nearly all in halides, and a like calculation of neutral oxygen vacancies was 0.8 eV off."}}, "run_times": {"this_property": ["Our DFT code, r²SCAN single point (8 atoms, 60 k-points): 16 s on 4 vCPUs (Intel Xeon Platinum 8175M).", "Our DFT code, HSE06 single point with band energies (8 atoms, 80 k-points, bands at 1 k-point): 80 s on 16 vCPUs (AMD EPYC).", "Our DFT code, r²SCAN single point with band energies (8 atoms, 5×5×5 k-mesh, bands at 4 k-points): 15 s on 4 vCPUs (AMD EPYC).", "Our DFT code, r²SCAN DFPT permittivity and Born charges with their ground state (8 atoms, 48 k-points): 2.5 min on 16 vCPUs (AMD EPYC).", "Our DFT code, r²SCAN DFPT Γ-point phonons with their ground state (8 atoms, 48 k-points): 15 min on 16 vCPUs (AMD EPYC).", "pydefect, finite-size charge corrections, 5 runs: 2 s each on 4 vCPUs, summing to 10 s.", "Its runs, timed or not, include those on the perfect crystal, and any on an element, but not those behind its hull of competing phases."]}}